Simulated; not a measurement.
{"formula": "Cs2SnPo3", "space_group": "C2/m", "property": "orbital make-up of the electronic states", "method": {"name": "r²SCAN+rVV10, with Löwdin's projections of the states", "program": "our DFT code", "known_error": "In our tests on 61 crystals, our DFT code and VASP agreed within 0.05 eV on a centre and 1 point on a share nine times in ten, but another choice of orbitals often changes a share by 10 to 60% of itself, and typically moves a centre by 0.1 eV, or by 0.3 for an early metal's d and 0.7 for a metal's p."}, "notes": ["Our DFT code projects the states on free atoms' orbitals, made orthogonal by Löwdin's method, and our own script averages over energy, so counts and shares are approximate.", "A shell's centre is the mean energy of the middle 80% of its filled states, over all its element's atoms, and its marks are the means around their 10% and 90% points. Its count includes its share of the bonds, so a formally empty shell has one too.", "Energies are from the valence-band top, and states are counted down to −17 eV. A shell may have gaps between its marks, so its centre is a mean and needn't be a level. Weight in a distant band can pull a mark far out, and the centre too.", "The shares of the highest filled and the lowest empty state are means over any states that are degenerate with them. Those within 0.3 eV can differ, since a flatter band nearby can outweigh that state.", "The rest of the states lies in shells that aren't named, such as most elements' outer s, or in no orbital, as between the atoms. Most metals' empty p shells aren't projected on, so their neighbours' counts and shares take in part of that weight.", "The empty d shell of Cs isn't projected on, so the other atoms' shares take in part of that weight.", "These states are calculated without spin–orbit coupling, which would split Cs 5p, Po 6p and Sn 5p, and could mix or swap the make-up of the band edges.", "The remaining notes are on the crystal's structure and ground state.", "Nearly all the compounds of Po from which the hull is built are copies of like elements' compounds, so a missing competing phase is likelier than usual.", "The ground state's two gaps alone don't show whether spin–orbit coupling has inverted the bands.", "Without spin–orbit coupling, the gap in r²SCAN+rVV10 of a compound of Pb, Bi or Po can be far wider than the real one, as it is in PbTe and Bi₂Te₃.", "With spin–orbit coupling a gap in r²SCAN+rVV10 is usually too narrow, unless the bands are inverted, so it needn't be nearer the real one than the gap without."], "structure": {"cell": {"a": 14.834, "b": 7.965, "c": 11.132, "beta": 118.91}, "sites": [["Cs", "4i", 0.1067, 0, 0.3787], ["Cs", "4i", 0.3004, 0, 0.1523], ["Sn", "4i", 0.3833, 0, 0.8043], ["Po", "4g", 0, 0.2321, 0], ["Po", "4i", 0.1817, 0, 0.761], ["Po", "4i", 0.4126, 0, 0.5727]], "relaxed_in": "r²SCAN+rVV10", "starting_structure": "a guess, made by putting other elements into another crystal's structure, with its cell estimated from like compounds, by learned potentials and a fit to DFT's volumes"}, "values": {"filled_shells": {"Cs 5p": {"electrons_per_atom": 6.0, "centre_eV": -8.7, "lower_mark_eV": -8.9, "upper_mark_eV": -8.6}, "Sn 5s": {"electrons_per_atom": 1.4, "centre_eV": -7.32, "lower_mark_eV": -11.8, "upper_mark_eV": -6.4}, "Sn 5p": {"electrons_per_atom": 2.3, "centre_eV": -3.5, "lower_mark_eV": -11.6, "upper_mark_eV": -1.7}, "Po 6p": {"electrons_per_atom": 4.6, "centre_eV": -1.38, "lower_mark_eV": -4.0, "upper_mark_eV": -0.4}}, "shares_within_0.3_eV_of_the_valence_band_top_percent": {"Po 6p": 95, "Sn 5p": 1, "the rest": 4}, "shares_within_0.3_eV_of_the_conduction_band_bottom_percent": {"Po 6p": 57, "Sn 5s": 24, "Sn 5p": 7, "the rest": 12}, "shares_of_the_highest_filled_state_percent": {"Po 6p": 96, "Sn 5p": 2, "the rest": 3}, "shares_of_the_lowest_empty_state_percent": {"Po 6p": 52, "Sn 5s": 25, "Sn 5p": 6, "the rest": 16}}, "ground_state": {"method": "r²SCAN+rVV10", "program": "our DFT code", "energy_above_hull_meV_per_atom": 32, "magnetic_order": "none"}, "notes_on_the_results": {"notes": ["The highest energy at which Cs 5p holds most of the states is −8.52 eV, and the next band begins 1.35 eV above that.", "The remaining notes are on the crystal's structure and ground state.", "Another structure of this formula, one built by analogy with a form of K₂SnTe₃, in space group Cmce, lies 9 meV per atom below the crystal."]}, "run_times": {"this_property": ["Our DFT code, r²SCAN+rVV10 single point with density of states (12 atoms, 5×5×5 k-mesh, 8×8×8 k-mesh for the density of states): 2.2 min on 16 vCPUs (Intel Xeon)."]}}